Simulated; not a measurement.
{"step": "NH3* + Cl* → NH2* + HCl*", "face": "Mo(110)", "about": "Part of a network of reactions for the thermal atomic layer deposition of Mo on itself. The slab was cut from the crystal at rev-vdW-DF2's lattice (a = 3.149 Å), and is 6.7 Å thick, with its lowest 50% of atoms held. In rev-vdW-DF2's tests of this slab with Cl, CO and an adatom, a finer k-mesh than the energies' moved an energy of adsorption by up to 0.03 eV (1.5%), a wider cell (where the site was the same) by 0.02 eV (0.8%), and more held layers by 0.02 eV (0.9%), where the percentages are of those energies' mean size. ", "method": "Plane-wave PAW DFT in our DFT code. rev-vdW-DF2 made the structures and vibrations, from starts that learned potentials proposed, and r²SCAN+rVV10, optB88-vdW and RPBE are single points on those structures. optB88-vdW is close kin to rev-vdW-DF2, so their agreement shows little, and RPBE has no dispersion, so it binds large fragments too weakly. A star marks what is adsorbed. Each fragment is alone in its cell on a clean face, where a film that grows is crowded and rough. Energies are electronic, with no zero-point energy unless they say so. The slab is Mo64, with its lowest 32 atoms held, in a cell of 1.12 nm² by 22.5 Å, with a dipole correction. Its k-mesh is 2×2 shifted for structures and 3×3 for energies, which are extrapolated from a Gaussian smearing of 0.2 eV. Each energy had a search for lower electronic states. rev-vdW-DF2's also tested for a magnet, and the other methods have spin only where it found one. Wavenumbers are with the slab held still, so by the reduced mass the stretch of a bond to one of its atoms is too low, by up to about half where that atom is much the lighter. Reactants and products are each at their lowest found, and apart, from runs that aren't among those timed here. Atoms count as bonded within 1.22 times the sum of their covalent radii plus 0.1 Å, and hollows of different stacking aren't told apart.", "search": "The learned potential PET-MAD began 36 scans and 80 guesses with the bonds half made, and refined the lowest. DFT tried 1 of the lowest paths, and a lower one may exist. Moves between sites and conformers are taken to be faster than the step. One calculator jumped between all these structures, which is the likely cause of any warning on its trajectory's energy.", "known_errors": ["Against 15 barriers of small molecules on Ru, Rh, Ir and NiAl, derived from measurements (three are those of functionals that match molecular beams, one of them RPBE), the mean absolute error was 0.41 eV (46% of the mean size) in rev-vdW-DF2, 0.50 (55%) in r²SCAN+rVV10, 0.35 (39%) in optB88-vdW and 0.16 (18%) in RPBE. On average rev-vdW-DF2 put the 7 from the gas 0.56 eV (77%) too low, the 5 splittings on the surface 0.29 eV (31%) too low and the 3 recombinations 0.28 eV (22%) too high. In rev-vdW-DF2, 29 differences between them of over 0.2 eV (0.87 on average) were 58% off, and 86% had the right sign. So rev-vdW-DF2 missed our pass mark (0.2 eV and 25%, with differences under 50% off and 85% right in sign). RPBE met it. Trends between faces are barely tested. No measured case had a halogen, a precursor or a large ligand, or was on Mo or a silicide.", "A random 162 steps were searched again on PET-MAD alone, about three times as hard and from another seed. In rev-vdW-DF2 its top was over 0.1 eV lower (about 14% of a typical barrier) in 24, and that much higher in 11. Only 10 of the lower ones were converged saddles that lead to the products, and those were at most 0.5 eV lower.", "As a test of the program alone, VASP made r²SCAN+rVV10 single points on the same structures for 1099 steps of smaller fragments without spin. Its barriers differed from our DFT code's by a mean 0.004 eV (0.6% of their mean size), and by at most 0.03."], "outcome": "On the lowest proposed path DFT couldn't converge this step's saddle, so the barrier is only an estimate, which may be too high or too low. The top is no stationary point: DFT relaxed it with its reacting coordinates held where PET-MAD's path was highest, and with springs on any other bond within the adsorbate that was about to part. ", "reaction_energy_eV": {"rev-vdW-DF2": 1.66, "r²SCAN+rVV10": 1.78, "optB88-vdW": 1.65, "RPBE": 1.62, "range": "0.16 eV, 10% of their mean size (0.13 eV without RPBE)", "signs": "agree"}, "in_rev-vdW-DF2": {"apart": {"NH3*": "N to 1 Mo", "Cl*": "Cl to 3 Mo", "HCl*": "Cl to 1 Mo", "NH2*": "N to 2 Mo"}, "at_the_top": {"bonds_to_the_slab_Å": {"N1–Mo(s)": [2.19, 2.2], "Cl5–Mo(s)": [2.69, 2.76]}, "own_bonds_Å": {"N1–H3": 1.02, "N1–H4": 1.03, "H2–Cl5": 1.29}, "bader_charge_e": -0.59, "bader_charges_e": {"N1": -1.22, "H2": 0.27, "H3": 0.35, "H4": 0.34, "Cl5": -0.33}, "work_function_eV": {"clean": 4.84, "with_it": 4.12}, "d_band_centre_of_the_bonded_atoms_when_clean_eV": -0.21, "largest_move_of_a_slab_atom_Å": 0.11, "wavenumbers_cm-1": "296i 238i 65 109 145 146 278 445 602 665 676 1482 2743 3307 3394", "structure_Å": "N1 0.00 0.00 1.78; H2 -2.45 -0.82 2.74; H3 0.00 0.83 2.39; H4 0.14 -0.83 2.37; Cl5 -3.62 -1.21 2.39; Mo(s) -1.32 0.07 0.04; Mo(s) 1.41 -0.04 0.09; Mo(s) -3.12 -2.58 0.04; Mo(s) -4.08 0.02 0.05"}}, "run_times": ["a search for a fragment's poses with the learned potential PET-MAD (68 atoms): 48 s on 16 vCPUs (AMD EPYC).", "a search for a step's saddles with the learned potential PET-MAD (69 atoms): 540 s on 16 vCPUs (AMD EPYC).", "rev-vdW-DF2 search for a saddle and its ends in our DFT code, with the learned potential PET-MAD choosing the steps (69 atoms): 2,031 s on 16 vCPUs (AMD EPYC).", "rev-vdW-DF2 relaxation of a slab in our DFT code (64 atoms): 29 s on 16 vCPUs (AMD EPYC).", "rev-vdW-DF2 single point on a slab in our DFT code, with a search for lower electronic states, 3 runs (64 to 69 atoms): 19 to 242 s each on 16 vCPUs (AMD EPYC).", "r²SCAN+rVV10 single point on a slab in our DFT code, with a search for lower electronic states, 2 runs (64 to 69 atoms): 115 to 123 s each on 16 vCPUs (AMD EPYC).", "optB88-vdW single point on a slab in our DFT code, with a search for lower electronic states, 2 runs (64 to 69 atoms): 37 to 46 s each on 16 vCPUs (AMD EPYC).", "RPBE single point on a slab in our DFT code, with a search for lower electronic states, 2 runs (64 to 69 atoms): 31 to 32 s each on 16 vCPUs (AMD EPYC).", "rev-vdW-DF2 force constants of an adsorbate by finite differences in our DFT code (69 atoms): 377 s on 16 vCPUs (AMD EPYC)."]}